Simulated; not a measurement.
{"formula": "ZrBr2Cl6", "space_group": "C2/c", "property": "spin–orbit splittings at the band edges", "method": {"name": "r²SCAN with spin–orbit coupling", "program": "dft", "known_error": "In our tests on 11 semiconductors with no atom heavier than tellurium, r²SCAN's split-off energies were typically 5% under the measured ones (in Carrier and Wei, arXiv:cond-mat/0403409), while its gaps are usually too narrow, and its spin splittings have had only one test against measurement (Sakano et al., arXiv:1205.3005)."}, "notes": ["The bands, and so the gap, were made self-consistent with spin–orbit coupling, with no atom moved.", "The crystal has an inversion, which with time reversal keeps every level twofold, so no band's spins are split.", "Coordinates of k are in the reciprocal axes of the conventional cell.", "The remaining notes are on the crystal's structure and ground state.", "The gap of a halide in r²SCAN+rVV10 is typically 25 to 35% too narrow, by our tests."], "structure": {"cell": {"a": 14.327, "b": 11.946, "c": 6.844, "beta": 115.12}, "sites": [["Zr", "4e", 0, 0.0922, 0.25], ["Br", "8f", 0.1338, 0.4996, 0.5007], ["Cl", "8f", 0.0989, 0.0716, 0.6572], ["Cl", "8f", 0.1239, 0.2181, 0.2496], ["Cl", "8f", 0.1338, 0.3611, 0.7555]], "relaxed_in": "r²SCAN+rVV10", "starting_structure": "a calculated one from the Alexandria database"}, "values": {"r²SCAN_gap_without_the_coupling_eV": 2.43, "r²SCAN_gap_with_the_coupling_eV": 2.39, "valence_top_at": "Γ", "conduction_bottom_at": "near k = (0.5, 0, −0.5)", "valence_spin_splitting_meV": 0, "valence_spin_splitting_coefficient_α_eV_Å": 0, "conduction_spin_splitting_meV": 0, "conduction_spin_splitting_coefficient_α_eV_Å": 0}, "ground_state": {"method": "r²SCAN+rVV10", "program": "dft", "energy_above_hull_meV_per_atom": 38, "magnetic_order": "none"}, "notes_on_the_results": {"notes": ["Without the coupling, neither edge is a threefold level that lies clear of the other bands, so no split-off energy is given."]}, "run_times": {"this_property": ["r²SCAN single point (18 atoms, 24 k-points): 26 s on 4 vCPUs (Intel Xeon).", "r²SCAN single point (18 atoms, 90 k-points): 17 s on 16 vCPUs (Intel Xeon).", "r²SCAN single point with band energies, 3 runs (18 atoms, 24 k-points): from 6 s (bands at 15 k-points) to 11 s (bands at 51 k-points) on 16 vCPUs, summing to 24 s.", "r²SCAN+SOC single point with band energies (18 atoms, 24 k-points, with a search for the band edges over many further k-points): 17 s on 16 vCPUs (Intel Xeon).", "Together these used 17 vCPU-minutes."]}}